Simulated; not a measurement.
{"formula": "CrV2O6", "space_group": "Pc", "property": "relaxed structure and formation energy", "method": {"name": "r²SCAN+U (U = 1 eV on Cr and 1 eV on V)", "program": "dft", "known_error": "On oxides and halides with a U in our tests, it missed measured formation enthalpies by 0.03 eV per atom and volumes by 1% on average. Its competing phases and elements may have used any of our builds. Put on one zero, their energies agreed within 0.13 meV per atom in nine of ten, but about one magnetic run in fifty ended in another state."}, "notes": ["The hull is built from a list of measured and predicted phases of these elements, in the same method. Most of those were relaxed by a learned potential and then loosely by DFT, which in a few left the potential's cell as it was.", "The energies of the metals with a U, and of O₂, F₂ and Cl₂, each have a shift that is fitted to measured formation enthalpies.", "A label such as V1 counts that element's sites, in the structure's order.", "The formation energy is relative to Cr's fitted energy, V's fitted energy and O₂'s fitted energy.", "In our tests on oxides, the gap in r²SCAN with a U missed measured ones by 0.5 eV on average, and was about as often too wide as too narrow.", "r²SCAN+U can choose the wrong magnetic order, or give one to a crystal that really has none.", "With a U, an order of the d orbitals can distort a crystal far more than it really does."], "caution": "Some of these results are doubtful; see the notes after them.", "structure": {"cell": {"a": 4.529, "b": 4.522, "c": 9.808, "beta": 117.08}, "sites": [["Cr", "2a", 0, 0.2366, 0], ["V", "2a", 0.3284, 0.2049, 0.3316], ["V", "2a", 0.6534, 0.3012, 0.6601], ["O", "2a", 0.03, 0.047, 0.8288], ["O", "2a", 0.3158, 0.4525, 0.505], ["O", "2a", 0.3685, 0.0441, 0.1683], ["O", "2a", 0.6349, 0.4422, 0.8236], ["O", "2a", 0.6979, 0.0595, 0.5027], ["O", "2a", 0.9689, 0.449, 0.1673]], "relaxed_in": "r²SCAN+U (U = 1 eV on Cr and 1 eV on V)", "before_relaxation": {"source": "a guess, made by putting other elements into another crystal's structure, and relaxing or resizing it with learned potentials", "space_group": "P2_1/c", "cell": {"a": 4.509, "b": 4.517, "c": 9.778, "beta": 117.38}, "sites": [["Cr", "2a", 0, 0, 0], ["V", "4e", 0.3368, 0.0449, 0.3333], ["O", "4e", 0.0315, 0.191, 0.8294], ["O", "4e", 0.3042, 0.6914, 0.0005], ["O", "4e", 0.3694, 0.1979, 0.1717]]}}, "values": {"formation_energy_eV_per_atom": -2.369, "energy_above_hull_meV_per_atom": 30, "band_gap_eV": 0.65, "gap_is_direct": false, "least_direct_gap_eV": 0.71, "density_g_per_cm3": 4.64, "volume_Å3_per_atom": 9.94, "magnetic_order": "ferromagnetic", "kind_of_order_is_decided_in_this_method": true, "net_moment_μB_per_formula_unit": 4.0, "dimensions_of_bonding": 3, "is_polar": true, "nearest_neighbours_Å": {"V–O": 1.73, "Cr–O": 1.92}, "neighbours": {"Cr": "6 O at 1.92 to 2.00 Å [CrO₆ octahedron, angles 79 to 100°]", "V1": "6 O at 1.76 to 2.14 Å [VO₆ octahedron, uneven bonds, angles 78 to 104°]", "V2": "6 O at 1.73 to 2.10 Å [VO₆ octahedron, uneven bonds, angles 81 to 106°]", "O1, O4 and O6": "2 V (1 at 1.76 to 1.80 and 1 at 2.02 to 2.14 Å) and 1 Cr at 1.94 to 2.00 Å", "O2": "2 V at 1.73 and 2.06 Å and 1 Cr at 1.99 Å", "O3": "2 V at 1.84 and 2.05 Å and 1 Cr at 1.94 Å", "O5": "2 V at 1.87 and 1.97 Å and 1 Cr at 1.92 Å"}, "shortest_distances_of_other_pairs_Å": {"Cr–V": 2.9, "V–V": 2.9}, "lowest_mixture_of_other_formulas": [{"formula": "CrVO4", "space_group": "Cmcm", "share_of_atoms": 0.667, "formation_energy_eV_per_atom": -2.367, "structure_is_from": "the Materials Project"}, {"formula": "VO2", "space_group": "P2_1/c", "share_of_atoms": 0.333, "formation_energy_eV_per_atom": -2.465, "structure_is_from": "our own calculations"}], "energy_above_that_mixture_meV_per_atom": 30}, "notes_on_the_results": {"notes": ["DFT reaches this structure both by itself and after a learned potential has taken the relaxation's first steps. No distortion of lower symmetry was looked for, except any that an order of spins or orbitals brings, so the crystal may be unstable against one.", "The crystal's relaxation began in space group P2_1/c with 18 atoms in the primitive cell, and didn't keep that symmetry.", "Through its 6 O, Cr shares edges with 2 V, and corners with 8 V. Through its 6 O, each V shares edges with 1 Cr and 1 V, and corners with 4 Cr and 4 V (V–O–V 127 to 135°).", "Another structure of this formula, one built by analogy with a form of V₂WO₆, in space group P4_2/mnm, lies 13 meV per atom above the crystal.", "Occupations of the d shells' natural orbitals, out of 1 for each spin, with U = 1 eV on Cr and 1 eV on V: Cr, majority 0.97, 0.95, 0.93, 0.33, 0.32 and minority 0.25, 0.23, 0.10, 0.09, 0.08; V2, majority 0.39, 0.38, 0.35, 0.34, 0.27 and minority 0.36, 0.34, 0.24 × 2, 0.21; V1, majority 0.93, 0.35, 0.31, 0.29, 0.27 and minority 0.29, 0.28, 0.18, 0.17, 0.10.", "The electrons with a U may settle in several states, and this is the lowest that a search found in this cell. The orbitals with a U have less symmetry than the starting structure, and the atoms were free to follow.", "The band gap is indirect, from the zone-boundary point k = (0, 0.5, 0) to a point near k = (0.29, 0.23, −0.29). Both edges of the gap belong to the majority spin. The least direct gap within one spin lies at a point near k = (0.25, 0.2, −0.23). Here k is in the reciprocal axes of the conventional cell."]}, "run_times": {"relaxation_and_ground_state": ["The learned potential PET-OMat, first guess at the structure, which DFT may not use (18 atoms): 10 s on 4 vCPUs (AMD EPYC).", "r²SCAN+U single point, 19 runs (18 atoms): from 16 s to 31 s (both of those: 48 k-points, spin-polarised) on 4 vCPUs (AMD EPYC), summing to 7.5 min.", "r²SCAN+U single point, 35 runs (spin-polarised): from 14 s (18 atoms, 100 k-points, light settings) to 46 s (18 atoms, 192 k-points) on 16 vCPUs (AMD EPYC), summing to 16 min.", "r²SCAN+U search for the lowest filling of the orbitals, 5 runs (18 atoms, 18 k-points, spin-polarised, light settings): 17 s to 5.7 min each on 4 vCPUs (AMD EPYC), summing to 14 min.", "r²SCAN+U relaxation, 5 runs (18 atoms, spin-polarised): from 13 s (48 k-points, 2 steps) to 66 s (100 k-points, 10 steps) on 16 vCPUs (AMD EPYC), summing to 3.0 min.", "r²SCAN+U single point with band energies, 2 runs (18 atoms, 192 k-points, spin-polarised): 28 s (bands at 45 k-points) and 51 s (bands at 196 k-points) on 16 vCPUs (AMD EPYC).", "Together these used 6.8 vCPU-hours."]}}